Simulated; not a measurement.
{"conductor": "TiB2 (AlB2 type)", "boundary": "Σ7 (21-30)[0001] symmetric tilt boundary", "disorientation_deg": 21.8, "series": ["The resistance of grain boundaries in TiB2 (AlB2 type): symmetric tilt about [0001]", "The resistance of grain boundaries in TiB2 (AlB2 type): twins by 180° about the boundary's normal", "The resistance of the Σ7 (21-30)[0001] symmetric tilt boundary in AlB2 type conductors"], "method": "Landauer transmission at zero bias between two semi-infinite perfect crystals, from plane-wave PAW DFT in our DFT code, in r²SCAN, PBEsol and LAK (the meta-GGA of Lebeda, Aschebrock and Kümmel), all on one structure. The junction's potential comes from a slab of 206 atoms, with about 25 Å or more of each crystal, k-points that span 57 Å or more, Fermi–Dirac occupations at 300 K and no search for lower electronic states. Each crystal's potential comes from a bulk run of its own. The plane waves fade out smoothly around 360 eV in r²SCAN, 330 eV in PBEsol and 570 eV in LAK. The conductance per area, G, is averaged over the electrons' energies at 300 K, with the atoms at rest, and is summed over 1,615 inequivalent k-points in r²SCAN, which the program refined. With G₁ and G₂ the perfect crystals' ballistic conductances, the specific resistance is 1/G − (1/G₁ + 1/G₂)/2, a formula that takes the arriving electrons' directions to be randomised. 1 fΩ m² is 10⁻¹⁵ Ω m². In r²SCAN, PBEsol and LAK we left out the program's second self-consistent run, at 300 K and on refined k-points.", "structure_found_by": "The clean boundary is flat, ordered and at 0 K. 426 trials on interatomic potentials, ranked by the learned potential PET-MAD, proposed its forms, at the crystal's own composition. r²SCAN relaxed the best in a periodic bicrystal, whose boundaries are about 12 Å apart, and this is the lowest that ended soundly, or the simplest that ties with it. It was then set between two perfect crystals at r²SCAN's lattice, which were held at the offset of that bicrystal's grains, and r²SCAN relaxed the 18 Å between them again, in a slab with about 7 Å or more of each.", "tests": "On 15 ordered grain boundaries in 11 conductors, 25 Å of each crystal in the slab changed the resistance by at most 0.5%. Relaxing a region about 10 Å thicker around each of those boundaries changed its resistance by at most 2%. As a second code, SIESTA with TBtrans repeated 200 of our smaller ordered boundaries in PBEsol, on the same structures and by the same formula. Of those, 95 had a guest, and 183 were drawn at random. It gave no result on 2 more. Our DFT code's whole resistance differed from SIESTA's by a median 1.3%, and by at most 20%.", "lab_check": "We found no usable measurement of the resistance of a boundary or fault in such a compound. On elemental metals' clean boundaries this method missed its lab check, as in earlier studies, since real polycrystals resisted up to several times as much.", "results": {"r²SCAN": {"specific_resistance_fOhm_m2": 2.44, "conductance_per_fOhm_m2": 0.1887, "perfect_crystal's_ballistic_conductance_per_fOhm_m2": 0.35, "percent_of_channels_reflected": 46.0, "program's_estimate_of_the_k_sum's_error_in_the_conductance_percent": 0.7}, "PBEsol": {"specific_resistance_fOhm_m2": 2.51, "conductance_per_fOhm_m2": 0.1851, "perfect_crystal's_ballistic_conductance_per_fOhm_m2": 0.345, "percent_of_channels_reflected": 46.4, "program's_estimate_of_the_k_sum's_error_in_the_conductance_percent": 0.7}, "LAK": {"specific_resistance_fOhm_m2": 2.42, "conductance_per_fOhm_m2": 0.1927, "perfect_crystal's_ballistic_conductance_per_fOhm_m2": 0.361, "percent_of_channels_reflected": 46.7, "program's_estimate_of_the_k_sum's_error_in_the_conductance_percent": 0.7}}, "range_across_methods_as_percent_of_their_mean": 3.5, "resistivity_that_one_such_boundary_across_a_line_every_10_nm_would_add_uOhm_cm": {"r²SCAN": 24.4, "PBEsol": 25.1, "LAK": 24.2}, "copper_calculated_likewise": {"boundary": "Σ5 (210)[001] symmetric tilt boundary", "specific_resistance_fOhm_m2": {"r²SCAN": 0.142, "PBEsol": 0.14, "LAK": 0.146}, "this_boundary's_over_that": {"r²SCAN": 17, "PBEsol": 18, "LAK": 17}}, "the_boundary": {"about": "In r²SCAN, for the clean boundary in the periodic bicrystal. A bond joins unlike atoms within 2.97 Å. An atom is disturbed if its neighbours lie, as a root mean square, over a tenth of the shortest bond from their places in either grain.", "lattice_constants_A": [3.025, 3.025, 3.222], "energy_J_m2": 2.799, "excess_volume_A3_per_A2": 0.09, "repeat's_area_A2": 25.8, "the_boundary's_plane_is": "a mirror", "disturbed_atoms_per_nm2": 46.5, "net_bonds_missing_per_nm2": 0.0, "shortest_distances_A": {"bicrystal": {"B–B": 1.66, "B–Ti": 2.19, "Ti–Ti": 2.68}, "bulk": {"B–B": 1.75, "B–Ti": 2.38, "Ti–Ti": 3.02}}}, "its_electrons": {"method": "r²SCAN", "percent_reflected_at_0.15_eV_below_the_Fermi_level_at_it_and_0.15_eV_above": [51, 46, 42], "least_and_most_Bader_charge_e": {"between_the_crystals": {"B": [-0.85, -0.62], "Ti": [1.34, 1.61]}, "in_the_lower_crystal": {"B": -0.77, "Ti": 1.54}}}, "structure": {"repeat_in_the_plane_A": [[3.2222, 0.0, 0.0], [0.0, 8.0028, 0.0]], "lower_crystal": {"fills_the_heights_below_A": 3.017, "vectors_A": [[3.2222, 0.0, 0.0], [0.0, 8.0028, 0.0], [0.0, -2.8582, 0.9901]], "atoms_A": [["Ti", 0.0, 8.289, 4.502], ["B", 1.611, 7.145, 5.822], ["B", 1.611, 8.86, 6.152]]}, "atoms_between_A": [["B", 1.611, 1.43, 3.178], ["Ti", 0.0, 3.147, 3.514], ["B", 1.611, 4.859, 3.845], ["B", 1.611, 6.572, 4.175], ["Ti", 0.0, 0.286, 4.497], ["B", 1.611, 2.004, 4.826], ["B", 1.611, 3.718, 5.167], ["Ti", 0.0, 5.429, 5.5], ["B", 1.611, 7.141, 5.828], ["B", 1.611, 0.861, 6.134], ["Ti", 0.0, 2.579, 6.479], ["B", 1.611, 4.291, 6.825], ["B", 1.611, 5.988, 7.166], ["Ti", 0.0, 7.709, 7.458], ["B", 1.611, 1.439, 7.766], ["B", 1.611, 3.167, 8.146], ["Ti", 0.0, 4.863, 8.528], ["B", 1.611, 6.548, 8.826], ["B", 1.611, 0.267, 9.035], ["Ti", 0.0, 2.036, 9.381], ["B", 1.611, 3.747, 9.844], ["B", 1.611, 5.415, 10.267], ["Ti", 0.0, 7.111, 10.428], ["B", 1.611, 0.846, 10.587], ["B", 1.611, 2.593, 11.071], ["B", 1.611, 7.808, 11.974], ["B", 1.611, 6.082, 11.974], ["Ti", 0.0, 1.37, 11.974], ["Ti", 0.0, 4.289, 11.974], ["B", 1.611, 2.593, 12.877], ["B", 1.611, 0.846, 13.361], ["Ti", 0.0, 7.111, 13.52], ["B", 1.611, 5.415, 13.681], ["B", 1.611, 3.747, 14.104], ["Ti", 0.0, 2.036, 14.568], ["B", 1.611, 0.267, 14.913], ["B", 1.611, 6.548, 15.122], ["Ti", 0.0, 4.863, 15.42], ["B", 1.611, 3.167, 15.802], ["B", 1.611, 1.439, 16.183], ["Ti", 0.0, 7.709, 16.491], ["B", 1.611, 5.988, 16.782], ["B", 1.611, 4.291, 17.123], ["Ti", 0.0, 2.579, 17.47], ["B", 1.611, 0.861, 17.814], ["B", 1.611, 7.141, 18.12], ["Ti", 0.0, 5.429, 18.448], ["B", 1.611, 3.718, 18.781], ["B", 1.611, 2.004, 19.122], ["Ti", 0.0, 0.286, 19.451], ["B", 1.611, 6.572, 19.773], ["B", 1.611, 4.859, 20.104], ["Ti", 0.0, 3.147, 20.435], ["B", 1.611, 1.43, 20.77]], "upper_crystal": {"fills_the_heights_above_A": 20.931, "vectors_A": [[-3.2222, 0.0, 0.0], [0.0, -8.0028, 0.0], [0.0, 2.8582, 0.9901]], "atoms_A": [["Ti", 3.222, -0.286, 16.476], ["B", 1.611, 0.857, 17.796], ["B", 1.611, -0.857, 18.126]]}}, "run_times": ["r²SCAN relaxation between two leads, in our DFT code (96 atoms): 46 s on 32 vCPUs (AMD EPYC 9755).", "r²SCAN transmission in our DFT code (206 atoms): 1,224 s on 32 vCPUs (AMD EPYC).", "PBEsol transmission in our DFT code (206 atoms): 2,293 s on 32 vCPUs (Intel Xeon).", "LAK transmission in our DFT code (206 atoms): 5,236 s on 32 vCPUs (Intel Xeon)."]}